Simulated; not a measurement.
{"formula": "Ba3Zn4Al2", "space_group": "C2/m", "property": "relaxed structure and formation energy", "method": {"name": "r²SCAN", "program": "dft", "known_error": "On alloys and other crystals with few anions or none in our tests, it missed measured formation enthalpies by 0.05 eV per atom and volumes by 1.5% on average. Its competing phases and elements may have used any of our builds. Put on one zero, their energies agreed within 0.13 meV per atom in nine of ten, but about one magnetic run in fifty ended in another state."}, "notes": ["The hull is built from a list of measured and predicted phases of these elements, in the same method. Most of those were relaxed by a learned potential and then loosely by DFT, which in a few left the potential's cell as it was.", "The states at the Fermi level are averaged over about 0.1 eV.", "A label such as Ba1 counts that element's sites, in the structure's order.", "The formation energy is relative to bcc Ba, hcp Zn and fcc Al.", "Our list of phases has no other structure of this formula, so none was compared."], "structure": {"cell": {"a": 12.073, "b": 4.442, "c": 9.583, "beta": 100.72}, "sites": [["Ba", "2a", 0, 0, 0], ["Ba", "4i", 0.3896, 0, 0.6122], ["Zn", "4i", 0.1171, 0, 0.6771], ["Zn", "4i", 0.2673, 0, 0.9278], ["Al", "4i", 0.3085, 0, 0.2098]], "relaxed_in": "r²SCAN", "before_relaxation": {"source": "a calculated one from the Alexandria database", "space_group": "C2/m", "cell": {"a": 12.249, "b": 4.442, "c": 9.591, "beta": 100.68}, "sites": [["Ba", "2a", 0, 0, 0], ["Ba", "4i", 0.3865, 0, 0.6161], ["Zn", "4i", 0.1088, 0, 0.6703], ["Zn", "4i", 0.2699, 0, 0.9277], ["Al", "4i", 0.3073, 0, 0.2129]]}}, "values": {"formation_energy_eV_per_atom": -0.25, "energy_above_hull_meV_per_atom": 12, "cohesive_energy_eV_per_atom": 2.38, "band_gap_eV": 0.0, "states_at_fermi_level_per_eV_per_atom": 0.6, "unenhanced_sommerfeld_coefficient_mJ_per_K2_per_mol_of_atoms": 1.42, "density_g_per_cm3": 4.78, "volume_Å3_per_atom": 28.05, "magnetic_order": "none", "dimensions_of_bonding": 3, "is_polar": false, "nearest_neighbours_Å": {"Zn–Al": 2.56, "Ba–Zn": 3.42}, "neighbours": {"Ba1": "8 Zn (2 at 3.42, 4 at 3.55 and 2 at 3.63 Å), 6 Al (2 at 3.89 and 4 at 4.01 Å) and 6 Ba (4 at 4.32 and 2 at 4.44 Å)", "Ba2": "6 Zn at 3.46 to 3.60 Å, 7 Ba (1 at 3.72 and 6 at 4.27 to 4.44 Å) and 4 Al (1 at 3.73, 1 at 3.80 and 2 at 3.88 Å)", "Zn1": "2 Al at 2.56 Å, 1 Zn at 2.73 Å and 6 Ba at 3.46 to 3.63 Å", "Zn2": "3 Al at 2.66 Å, 3 Zn (2 at 2.69 and 1 at 2.73 Å) and 4 Ba (1 at 3.42, 2 at 3.55 and 1 at 3.60 Å)", "Al": "5 Zn (2 at 2.56 and 3 at 2.66 Å) and 7 Ba at 3.73 to 4.01 Å"}, "lowest_mixture_of_other_formulas": [{"formula": "Ba4Al5", "space_group": "P6_3/mmc", "share_of_atoms": 0.4, "formation_energy_eV_per_atom": -0.292, "structure_is_from": "the Materials Project"}, {"formula": "BaZn5", "space_group": "Cmcm", "share_of_atoms": 0.362, "formation_energy_eV_per_atom": -0.26, "structure_is_from": "the Materials Project"}, {"formula": "Ba2Zn3", "space_group": "Immm", "share_of_atoms": 0.238, "formation_energy_eV_per_atom": -0.215, "structure_is_from": "Alexandria"}], "energy_above_that_mixture_meV_per_atom": 12}, "notes_on_the_results": {"notes": ["DFT reaches this structure both by itself and after a learned potential has taken the relaxation's first steps. No distortion of lower symmetry was looked for, except any that an order of spins or orbitals brings, so the crystal may be unstable against one.", "The relaxed crystal is itself among the listed phases, one from Alexandria.", "No lower state came from starting with parallel spins."]}, "run_times": {"relaxation_and_ground_state": ["The learned potential PET-MAD, first guess at the structure, which DFT may not use (9 atoms): 14 s on 4 vCPUs (AMD EPYC).", "r²SCAN single point, 3 runs (9 atoms): from 12 s (162 k-points, light settings) to 23 s (50 k-points, spin-polarised) on 4 vCPUs (AMD EPYC), summing to 55 s.", "r²SCAN single point, 3 runs (9 atoms): from 10 s (384 k-points) to 12 s (162 k-points, spin-polarised, light settings) on 16 vCPUs (AMD EPYC), summing to 33 s.", "r²SCAN relaxation, 2 runs (9 atoms): 8 s (60 k-points, 4 steps) and 12 s (162 k-points, 5 steps) on 16 vCPUs (AMD EPYC).", "r²SCAN single point with band energies (9 atoms, 200 k-points, bands at 236 k-points): 14 s on 16 vCPUs (AMD EPYC).", "Together these used 22 vCPU-minutes."]}}